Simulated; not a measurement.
{"formula": "Ca2CrTaO6", "space_group": "I4/m", "property": "refractive index and optical absorption", "method": {"name": "r²SCAN+U by independent particles, moved to HSE06's gap, without excitons, local fields, phonons or spin–orbit coupling", "program": "dft", "known_error": "We have no test on magnets, and in our tests on 54 other crystals with direct gaps over 1.2 eV, it missed the refractive index measured below the gap by 3% on average."}, "notes": ["In a magnet one shift for all transitions is crude, and those within an ion's own shell, which colour many such crystals, are missing.", "The onsets share the error of HSE06's gap. In our tests on 44 magnetic insulators of 3d metals, HSE06 missed the measured gap, mostly an edge of absorption, by 0.7 eV on average, and was usually too wide.", "The remaining notes are on the crystal's structure and ground state.", "In our tests on oxides, the gap in r²SCAN with a U missed measured ones by 0.5 eV on average, and was about as often too wide as too narrow.", "r²SCAN+U can choose the wrong magnetic order, or give one to a crystal that really has none."], "caution": "The crystal's structure or ground state is in some doubt; see the notes after the results.", "values": {"refractive_index_at_long_wavelengths": 2.07, "electronic_permittivity": 4.3, "refractive_index_at_589_nm": 2.12, "refractive_index_at_589_nm_by_polarisation": {"across c": 2.11, "along c": 2.14}, "birefringence_at_long_wavelengths": 0.026, "birefringence_at_589_nm": 0.026, "abbe_number": 32, "onset_of_direct_absorption_at_1_per_μm_eV": 4.8, "onset_above_band_gap_eV": 0.75, "onset_of_direct_absorption_at_10_per_μm_eV": 4.98, "direct_absorption_at_589_nm_per_μm": 0, "efficiency_of_an_ideal_solar_cell_0.5_μm_thick_by_direct_absorption_percent": 0.0}, "structure": {"cell": {"a": 5.425, "c": 7.851}, "sites": [["Ca", "4d", 0, 0.5, 0.25], ["Cr", "2a", 0, 0, 0], ["Ta", "2b", 0, 0, 0.5], ["O", "4e", 0, 0, 0.2496], ["O", "8h", 0.1885, 0.3118, 0]], "relaxed_in": "r²SCAN+U (U = 1 eV on Cr)", "starting_structure": "a calculated one from the Open Quantum Materials Database"}, "ground_state": {"method": "r²SCAN+U", "program": "dft", "energy_above_hull_meV_per_atom": 27, "magnetic_order": "antiferromagnetic"}, "notes_on_the_results": {"notes": ["Every transition is moved up by 1.37 eV, which makes the least direct gap 4.39 eV, as in HSE06. The band gap in HSE06 is 4.05 eV, and without phonons nothing is absorbed between the two.", "The transition across r²SCAN+U's least direct gap is forbidden or nearly so: its Kane energy 2|p|²/m is under 0.01 eV. The first transition at that point whose mean Kane energy is 1 eV or more lies 0.88 eV higher.", "Direct absorption that is under 1 per μm, but can still matter in a thick piece, begins at the least direct gap of 4.39 eV.", "Some polarisation reaches 1 per μm at 4.77 eV, and at 5.08 eV all of them do, a spread of 0.32 eV. By axis, it is first reached at 4.77 eV across c and 5.08 eV along c.", "Up to 11 eV, the mean ε₂, smoothed by 0.1 eV, has peaks of 2.9 at 5.4 eV and 7.4 at 7.4 eV.", "The remaining notes are on the crystal's structure and ground state.", "The crystal lies 27 meV per atom above another structure of this formula, one from the Materials Project in space group P2_1/c."]}, "run_times": {"this_property": ["HSE06 single point with band energies (20 atoms, 32 k-points, bands at 1 k-point, spin-polarised): 20 s on 16 vCPUs (AMD EPYC).", "r²SCAN+U single point with independent-particle optics (20 atoms, 200 k-points, 100-point k-mesh for the optics, 177 bands, k·p interpolation between the k-points, spin-polarised): 55 s on 16 vCPUs (AMD EPYC).", "r²SCAN+U single point with independent-particle optics (20 atoms, 200 k-points, 1 k-point for the optics, 70 empty bands, spin-polarised): 19 s on 16 vCPUs (AMD EPYC).", "Together these used 25 vCPU-minutes."]}}